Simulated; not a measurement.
{"material": "amorphous Al₆₀Sr₄₀ oxide", "nominal_atomic_percent": {"Al": 26.09, "O": 56.52, "Sr": 17.39}, "how_its_cells_were_made": "The learned potential PET-MAD-S 1.6 cooled 6 melts of about 100 atoms (starting temperature 3200 to 4000 K) at 71 to 88 K/ps, with its pressure corrected to DFT's, to 45% of their starting temperature, and then to 300 K in a few ps. VASP, in r²SCAN+rVV10 without spin, then relaxed each glass's atoms and volume at 0 K. Springs kept the hot anions from pairing. So fast a quench leaves more disorder than a real glass has, and the composition may really crystallise or unmix.", "cell": "Number 5 of 6. One cell's values scatter about the glass's.", "atoms_in_the_cell": {"Al": 26, "O": 57, "Sr": 18}, "structure": {"method": "A learned potential's quench, last relaxed in r²SCAN+rVV10 by our DFT code.", "cubic_cell_side_angstrom": 11.35, "positions_angstrom": {"Al": [[9.45, 3.9, 3.3], [10.32, 6.31, 6.67], [4.7, 10.4, 6.87], [7.37, 4.95, 10.24], [11.09, 8.93, 7.21], [3.38, 9.6, 1.98], [9.3, 1.79, 5.37], [3.95, 3.16, 5.88], [1.42, 8.09, 1.95], [6.04, 9.24, 9.35], [10.23, 1.09, 2.59], [9.63, 2.51, 0.11], [3.88, 3.45, 1.09], [6.11, 3.69, 7.76], [1.96, 0.99, 1.23], [8.78, 7.77, 9.14], [8.26, 5.92, 1.39], [8.5, 4.72, 6.12], [0.79, 1.78, 9.86], [6.54, 1.26, 6.24], [2.29, 1.16, 7.18], [5.44, 8.91, 4.17], [9.83, 7.69, 0.59], [10.84, 0.39, 7.61], [7.62, 11.2, 3.57], [1.57, 6.68, 7.84]], "O": [[6.36, 10.78, 10.14], [6.04, 4.71, 9.17], [9.95, 10.23, 7.62], [6.47, 0.49, 2.44], [8.41, 6.15, 9.56], [9.47, 8.62, 10.51], [9.58, 2.68, 1.96], [5.1, 3.42, 2.35], [6.36, 11.01, 6.9], [4.4, 9.95, 5.19], [8.21, 5.03, 2.86], [4.92, 8.93, 2.45], [3.68, 0.25, 7.63], [7.39, 8.54, 8.41], [0.96, 0.08, 6.76], [8.44, 3.53, 10.63], [10.89, 0.71, 9.3], [7.03, 2.22, 7.63], [3.59, 4.59, 4.98], [3.26, 4.98, 0.52], [4.4, 3.42, 7.53], [0.71, 6.14, 6.37], [9.96, 5.91, 0.69], [3.3, 6.54, 7.7], [5.4, 8.21, 10.61], [4.76, 9.15, 8.13], [8.76, 3.42, 4.91], [7.07, 9.6, 4.08], [10.83, 8.74, 5.47], [1.24, 8.45, 7.94], [11.27, 2.94, 10.9], [2.57, 2.07, 5.7], [2.69, 8.47, 0.75], [10.98, 4.6, 3.62], [9.19, 11.06, 2.82], [9.03, 0.89, 0.05], [3.33, 11.28, 1.57], [5.4, 2.24, 5.32], [1.25, 5.9, 9.35], [9.87, 1.65, 6.96], [9.9, 4.67, 7.19], [2.47, 2.56, 1.77], [6.82, 4.76, 6.51], [11.16, 8.48, 1.4], [1.42, 6.62, 2.82], [6.85, 5.43, 0.5], [8.98, 6.35, 5.52], [7.87, 0.82, 5.07], [2.08, 9.25, 3.14], [0.4, 0.52, 1.94], [1.76, 0.71, 10.86], [10.02, 7.57, 7.86], [10.63, 1.57, 4.26], [8.37, 7.68, 1.62], [5.34, 7.26, 4.79], [1.77, 2.29, 8.49], [4.6, 2.6, 11.08]], "Sr": [[5.92, 4.82, 4.12], [3.32, 4.41, 9.41], [10.49, 4.9, 9.58], [8.23, 9.24, 6.15], [0.66, 3.65, 5.56], [0.97, 4.64, 1.52], [10.34, 7.05, 3.61], [4.36, 1.28, 3.38], [5.59, 6.81, 7.32], [4.17, 0.63, 10.0], [6.75, 2.39, 0.96], [8.19, 0.61, 9.03], [3.02, 8.3, 9.65], [0.65, 10.66, 4.43], [4.79, 6.75, 1.01], [6.94, 9.73, 1.03], [10.85, 10.59, 11.28], [2.8, 6.85, 4.9]]}}, "density": {"method": "The volume that VASP's r²SCAN+rVV10 gave after the learned potential's quench.", "known_error": "It was 4% from the measured density (root mean square) in 45 oxide glasses and dense films.", "g_per_cm3": 3.62}, "thermal_conductivity": {"method": "Calculated by the harmonic theory of Allen and Feldman, in r²SCAN+rVV10 without spin, by our plane-wave PAW DFT code. That relaxed the cell's atoms again at its volume, to 0.003 eV/Å, and found its force constants by perturbation theory, at 500 eV and Γ. They were interpolated to 4×4×4 wavevectors, with the long-ranged forces of the Born charges. A mode's diffusivity sums its couplings to the others by the heat flux, and we gave that sum's delta function a Gaussian's standard deviation of 1.1 meV, which is four spacings of the lower half of the modes. The modes have Bose–Einstein statistics, and the structure is frozen at every temperature. Anharmonicity, the long free paths of sound waves, any electrons' heat and a film's interfaces are left out.", "known_error": "It usually reads low, and it failed its check on films. For about 55 bulk oxide glasses at room temperature, it gave a median 0.8 of the measured value, and 0.65 to 1.1 for eight in ten. About a quarter of those were measured as diffusivities, which we multiplied by our own heat capacities. For 19 oxide and nitride films the median was 0.8 too, but that range was 0.5 to 1.6, and it predicted the changes between one laboratory's films no better than assuming none. In–Zn and In–Ga–Zn oxides read 0.45 to 0.75, and no oxide of Hf or Zr could be checked. Other temperatures are nearly unchecked, and the cold values can be much lower still, as Si₃N₄'s was at 100 K.", "cautions": ["Some of these results are doubtful; see the notes after them."], "at_300_k_w_per_m_k": 0.786, "along_x_y_and_z_at_300_k_w_per_m_k": [0.796, 0.742, 0.821], "by_temperature_w_per_m_k": {"100 K": 0.437, "150 K": 0.578, "200 K": 0.672, "250 K": 0.738, "300 K": 0.786, "400 K": 0.848, "500 K": 0.884, "600 K": 0.906}, "notes_on_the_results": {"cautions": ["In this cell, some interpolated modes away from Γ are imaginary, and are left out."]}}, "dielectric_response": {"method": "Perturbation theory in r²SCAN+rVV10 by our DFT code, on a shifted 2×2×2 mesh, with the ions' part from the harmonic modes at Γ. One soft mode can dominate that part in a cell.", "known_error": "These weren't themselves checked against measurements. In 356 oxide cells both constants were a median 2% above those of a method in VASP, whose static constant erred by about 25% against measured oxides. That one was 1.6 to 1.8 times too high for five of nine films with much La or Zr, and only 0.4 to 0.6 of the four highest measured constants, those of Nb₂O₅, SrTa₂O₆, LaLuO₃ and a bismuth borate.", "electronic_dielectric_constant": 2.84, "static_dielectric_constant": 22.5, "mean_born_charges_e": {"Al": 2.45, "O": -1.88, "Sr": 2.41}}, "run_times": ["r²SCAN+rVV10 relaxation, perturbation theory with a field and Allen–Feldman sums in our DFT code (101 atoms): 416 s on 16 vCPUs (AMD EPYC)."]}